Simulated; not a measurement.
{"formula": "InCl3", "space_group": "C2/m", "property": "an error bar on a formation energy", "method": {"name": "BEEF-vdW's ensemble, starting from the crystal as relaxed in r²SCAN+rVV10", "program": "VASP 6.6.1", "settings": {"compare": "elements"}, "run_in": "BEEF-vdW", "as_run": ["Energies in BEEF-vdW, by VASP. Each spread is one standard deviation over its ensemble of functionals, with the structures and densities held.", "The crystal was relaxed again in BEEF-vdW, and its volume grew by 11.4%."], "by_quantity": ["formation energy: BEEF-vdW, with its ensemble's spread"], "in_general": "The crystal, its elements and competing phases are relaxed in BEEF-vdW, which has an ensemble of variants (Wellendorff et al., 2012). All variants are GGAs with the same dispersion, so their spread misses shared errors. Of our 124 nonmagnetic compounds, 65% had a measured enthalpy within one spread. BEEF-vdW's formation enthalpies averaged 0.18 eV per atom too shallow for insulators, 0.12 for carbides, nitrides and borides, and about right for intermetallics. VASP gives the energies, their parts, forces and stresses, and ASE makes the ensemble's members from the parts. Our own scripts step the structures to their minima, take differences between phases, and work out the members' spread and shares."}, "notes": ["Energies in BEEF-vdW, by VASP. Each spread is one standard deviation over its ensemble of functionals, with the structures and densities held.", "It wasn't set against any competing phase."], "caution": "Some of these results are doubtful; see the notes after them.", "structure": {"cell": {"a": 6.413, "b": 11.092, "c": 6.277, "beta": 109.52}, "sites": [["In", "4g", 0, 0.1664, 0], ["Cl", "4i", 0.2269, 0, 0.2457], ["Cl", "8j", 0.2458, 0.1751, 0.758]], "relaxed_in": "r²SCAN+rVV10", "starting_structure": "a calculated one from the Materials Cloud three-dimensional crystals database, as copied in the data set Massive Atomic Diversity"}, "values": {"formation_energy_in_BEEF-vdW_in_eV_per_atom": "-1.246 (relaxed again to a volume 11% larger than its ground state's)", "spread_of_the_formation_energy_over_BEEF-vdW's_ensemble_in_eV_per_atom": "0.152 (relaxed again to a volume 11% larger than its ground state's)"}, "notes_on_the_results": {"notes": ["The crystal was relaxed again in BEEF-vdW, and its volume grew by 11.4%.", "Formation energy: −1.246 eV per atom, with a spread of 0.152, from tetragonal In (space group I4/mmm) and Cl₂ molecules.", "In BEEF-vdW the crystal relaxed again to a volume 11% larger than its ground state's. So a difference from a value for the ground state's structure may be partly the structure's."], "on_the_method": {"uncertainty_of_the_calculation": {"formation energy": "0.15 eV per atom"}}}, "run_times": {"this_calculation": ["VASP, BEEF-vdW single point (8 atoms, 3×3×3 k-mesh, light settings): 24 s on 16 vCPUs (AMD EPYC).", "The learned potential PET-OMat, finite-difference Hessian to precondition DFT's relaxation, 2 runs (8 atoms): 16 s each on 4 vCPUs (Intel Xeon).", "VASP, BEEF-vdW relaxation, 2 runs (8 atoms): 3.5 min (3×3×3 k-mesh, 5 steps) and 6.6 min (100 k-points, 3 steps) on 16 vCPUs.", "VASP, BEEF-vdW single point with its error ensemble, 3 runs: from 24 s (1 atom, 16×16×16 k-mesh) to 2.6 min (2 atoms, 1 k-point) on 16 vCPUs, summing to 4.6 min.", "Together these used 4.1 vCPU-hours."]}}